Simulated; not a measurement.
{"formula": "Mn3Cr2Te8", "space_group": "P-3m1", "property": "surface energy and work function", "of": {"face": "(1 0 -1 0)", "terminations": ["half a plane of Te, with 2 Te at 1.14 Å and MnCr2 at 2.28 Å beneath it as cut", "half a plane of Te, with 2 Mn at 1.15 Å beneath it as cut"]}, "method": {"name": "r²SCAN+rVV10 on a slab", "program": "dft", "known_error": "In our r²SCAN tests on four faces of Fe and Ni, work functions were 0.25 to 1.0 eV too low, and Fe's mean surface energy matched measurement; other magnets' are untested."}, "notes": ["The slab was started in the crystal's magnetic order, and no other was tried at the face.", "The surface stress is rough: in our test on one face of a metal, it went from 0.8 to 1.9 N/m with the mesh and the thickness.", "The moments are sizes, for each element's outermost atoms, however deep those lie. Each is within a sphere whose radius is about 0.4 of its atom's shortest bond, so a change in that bond at the face changes the value by that alone.", "The cut leaves half of one plane on each side, and a face that ends in a whole plane can have very different values.", "The cut breaks 10.1 Mn–Te (2.72 to 2.78 Å) bonds per nm², for the two new faces together.", "The slab's two sides differ, so its energy and stress are their means, and any pair of numbers is in the order of the terminations.", "The slab is bare and stoichiometric. A learned potential (PET-OMat) chose its cut and starting positions, from which r²SCAN+rVV10 relaxed it, with its middle held. A reconstruction may have been missed, and no other thickness was tried.", "The values leave out spin–orbit coupling.", "The remaining notes are on the crystal's structure and ground state.", "r²SCAN+rVV10 can give a metal moments that are too large, or that the real one lacks, and can choose the wrong order."], "values": {"mean_surface_energy_J_per_m2": 0.64, "work_function_eV": [5.18, 5.18], "mean_tensile_surface_stress_averaged_over_directions_N_per_m": 0.4, "outer_atoms_move_out_from_slab_middle_A": [{"Te": -0.11}, {"Te": 0.15}], "moment_within_spheres_of_topmost_atoms_μB": [{"Cr": 3.14, "Mn": 3.98}, {"Cr": 3.31, "Mn": 4.13}], "their_moment_within_spheres_in_the_crystal_μB": [{"Cr": 3.31, "Mn": 3.94}, {"Cr": 3.31, "Mn": 3.94}]}, "structure": {"cell": {"a": 7.948, "c": 6.199}, "sites": [["Mn", "3e", 0.5, 0, 0], ["Cr", "1a", 0, 0, 0], ["Cr", "1b", 0, 0, 0.5], ["Te", "2d", "1/3", "2/3", 0.2356], ["Te", "6i", 0.1654, 0.8346, 0.7499]], "relaxed_in": "r²SCAN+rVV10", "starting_structure": "a calculated one, made by putting other elements into a structure from the Materials Project or the Crystallography Open Database and relaxing it with the learned potential PET-OMat", "slab": {"atoms": 26, "thickness_A": 13.8, "surface_cell": {"a": 6.2, "b": 7.95, "gamma": 90.0}}}, "ground_state": {"method": "r²SCAN+rVV10", "program": "dft", "energy_above_hull_meV_per_atom": 10, "magnetic_order": "ferromagnetic"}, "notes_on_the_results": {"notes": ["Another cut of this face gives 0.63 J/m², as the mean of its two sides."]}, "run_times": {"this_property": ["The learned potential PET-OMat, first guess at the structure, which DFT may not use (13 atoms): 9 s on 4 vCPUs (Intel Xeon).", "The learned potential PET-OMat, screening and relaxations of candidate slabs, 3 runs (at most 96 atoms): from 64 s (1 face) to 3.1 min (12 faces) on 16 vCPUs (AMD EPYC), summing to 6.2 min.", "r²SCAN+rVV10 relaxation in a fixed cell, 5 runs (spin-polarised, cell with vacuum): from 1.9 min (26 atoms, 25 k-points, 5 steps) to 6.2 min (39 atoms, 25 k-points, 5 steps) on 16 vCPUs (Intel Xeon), summing to 21 min.", "r²SCAN+rVV10 single point, 9 runs (spin-polarised): from 38 s (13 atoms, 539 k-points) to 5.8 min (52 atoms, 28 k-points, cell with vacuum) on 16 vCPUs (Intel Xeon), summing to 28 min.", "Together these used 15 vCPU-hours.", "These runs were for 5 cuts of its faces together."]}}